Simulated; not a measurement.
{"formula": "CuZn2GaSe4", "space_group": "I-42m", "property": "point defect", "of": {"defect": "Al on Zn's site"}, "method": {"name": "r²SCAN supercell at one k-point, searched from several starting structures in PBEsol, corrected for its size, and set against HSE06's band edges", "program": "VASP 6.6.1, with our DFT code for the band edges and the permittivity, and pydefect 0.10.1 for the correction", "known_error": "Twenty donors' levels were 0.15 eV from measured ones on average, but the seven deeper than 0.1 eV were 0.4 off and the worst 1.4; formation energies were 0.5 eV off for Schottky and Frenkel pairs, nearly all in halides, and a like calculation of neutral oxygen vacancies was 0.8 eV off."}, "notes": ["Charges from +1 to −1 were calculated, in a supercell of 48 atoms whose images lie 10.5 Å apart. There, at one mean-value k-point, away from Γ, VASP relaxed nine defect structures with PBEsol, and then, with r²SCAN, the best at each charge that the defect held. A relaxation stops, often at its first step in the second functional, once it is predicted to gain under 4 meV more in the first or 8 meV in the second, and that gain is counted. One that runs out of steps may have up to 50 meV left. The size correction (after Kumagai and Oba) uses a static permittivity of 10.3 to 10.5 by axis.", "Only the nearest neighbours are listed, so longer bonds may be left out.", "The remaining notes are on the crystal's structure and ground state.", "r²SCAN puts Cu's and Ag's filled d levels too high, so such a compound's gap is typically 0.6 to 1.1 eV too narrow, and can close."], "caution": "Some of these results are doubtful; see the notes after them.", "structure": {"cell": {"a": 5.641, "c": 11.197}, "sites": [["Cu", "2a", 0, 0, 0], ["Zn", "4d", 0, 0.5, 0.25], ["Ga", "2b", 0, 0, 0.5], ["Se", "8i", 0.2492, 0.2492, 0.1226]], "relaxed_in": "r²SCAN", "starting_structure": "a calculated one from the Materials Project"}, "values": {"stable_charges": null, "transition_levels": null, "formation_energy_with_fermi_level_at_valence_band_top_eV": null, "formation_energy_with_fermi_level_in_mid_gap_eV": null}, "ground_state": {"method": "r²SCAN", "program": "our DFT code", "energy_above_hull_meV_per_atom": 4, "magnetic_order": "none"}, "notes_on_the_results": {"notes": ["The band edges are HSE06's, by our DFT code, 1.8 eV apart. Aligned by the mean electrostatic potential, HSE06's valence-band top lies 0.55 eV below r²SCAN's, and its conduction-band bottom 0.22 eV above r²SCAN's, whose gap is 1.04 eV with the supercell's settings. Unless it is said below, a deep level stays put while those edges move, so its depth changes by that edge's shift.", "The defect's levels aren't settled, since at a charge of −1 the whole cell rearranged. Started from the same rearrangement, the perfect supercell gains nothing that matters in PBEsol, so the rearrangement is the defect's own, and reaches too far for this cell.", "The study goes on without counting those runs of the defect, so none of the numbers below is settled. As the Fermi level rises through the gap, the defect's charge goes from +1 to 0. (+1/0) is shallow: no deeper state of its electron was found, and a hydrogen-like model with a calculated band mass of 0.12 free-electron masses binds it by roughly 0.016 eV.", "At a charge of +1, it has 4 Se at 2.41 Å, where Zn had 4 Se at 2.45 Å.", "Formation energy, not settled: 0.27 eV with the Fermi level in mid-gap (−0.63 eV at the valence-band top and 1.15 eV at the conduction-band bottom), under the conditions of growth that favour the defect most, with chemical potentials, counted from the elements at 0 K, of −1.28 eV for Al and −0.81 eV for Zn, in equilibrium with elemental Cu, solid ZnSe from the Materials Project, solid CuGaSe₂ from the Materials Project, solid ZnAl₂Se₄ from the Materials Project and solid ZnGa₂Se₄ from the Materials Project. Where the energy is below zero, the defect would form until it had moved the Fermi level. These energies put the crystal 4 meV per atom above its competing phases of other formulas, which is within the functional's error, so it is taken as level with them, which narrows the chemical potentials' range or fixes them.", "At a charge of −1 at least one starting structure didn't settle, or rearranged the whole cell, and is left out. At a charge of −1 the extra electrons spread widely from each of the search's usual starting structures that settled in PBEsol, whose conduction band lies too low. So three distorted starting structures were relaxed again at a k-point where that band lies 0.38 eV higher. The lowest structure that kept those electrons localised is the best at that charge back at the usual k-point, but its distortion reaches too far for this cell. A DX centre isn't ruled out.", "These further numbers aren't settled. Another state at a charge of −1 isn't counted, since the whole cell rearranged. If it is counted, then by r²SCAN's own states, at +1 and −1, the uncounted state at a charge of −1 misses being stable by 0.62 eV."]}, "run_times": {"this_property": ["Our DFT code, r²SCAN single point (8 atoms, 75 k-points): 8 s on 4 vCPUs (Intel Xeon 6975P-C).", "Our DFT code, HSE06 single point (8 atoms, 75 k-points): 33 s on 16 vCPUs (AMD EPYC).", "Our DFT code, r²SCAN single point with band energies (8 atoms, 5×5×5 k-mesh, bands at 4 k-points): 11 s on 4 vCPUs (AMD EPYC).", "Our DFT code, r²SCAN DFPT Γ-point phonons, permittivity and Born charges with their ground state (8 atoms, 147 k-points, 8×8×8 k-mesh for the density and further k-points of its own for the field's response): 67 s on 16 vCPUs (AMD EPYC).", "pydefect, finite-size charge corrections, 14 runs: 2 s each on 4 vCPUs (AMD EPYC), summing to 28 s.", "Its runs, timed or not, include those on the perfect crystal, and any on an element, but not those behind its hull of competing phases."]}}